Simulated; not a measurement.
{"formula": "K2IrH2F8", "space_group": "P2_1/c", "property": "Mössbauer parameters", "of": {"nucleus": "193Ir"}, "method": {"name": "r²SCAN", "program": "dft", "known_error": "These runs use the DFT code's usual PAW data, as the ground state did."}, "notes": ["The hyperfine field rests on the calculated magnetic order, leaves out its orbital and dipolar parts, which can be as large, and isn't given as a value. It has hardly been tested at this nucleus, and may be several times off.", "Spin–orbit coupling is left out, which can move the gradients at and beside Ir. In our tests it moved some heavy elements' by next to nothing, and Bi's in Bi₂Se₃ by over half.", "The gradients are those of the magnetic state, whose order, uneven filling of the orbitals or slight distortion can give a site a gradient or an asymmetry that the structure's symmetry forbids.", "The gradient at Ir depends on how its open d shell is filled, which spin–orbit coupling, left out here, can change. In our tests on four salts of Fe with nearly degenerate d orbitals, the splittings were mostly 1.6 to 3 times too large.", "The remaining notes are on the crystal's structure and ground state.", "The magnetic orders were compared without spin–orbit coupling, which is strong on Ir, and can change which is lowest.", "r²SCAN can choose the wrong magnetic order, or give one to a crystal that really has none."], "caution": "The crystal's structure or ground state is in some doubt; see the notes after the results.", "values": {"sites": {"Ir": {"isomer_shift_mm_per_s": -1.69, "quadrupole_splitting_mm_per_s": -4.88, "Vzz_1e21_V_per_m2": -31.6, "asymmetry": 0.07, "Vzz_axis": "towards a neighbouring F", "contact_hyperfine_field_T": null}}}, "structure": {"cell": {"a": 5.325, "b": 8.054, "c": 8.59, "beta": 92.15}, "sites": [["K", "4e", 0.4241, 0.1852, 0.7081], ["Ir", "2a", 0, 0, 0], ["H", "4e", 0.1402, 0.6649, 0.0547], ["F", "4e", 0.0924, 0.2365, 0.9623], ["F", "4e", 0.1792, 0.005, 0.1989], ["F", "4e", 0.2991, 0.5679, 0.3997], ["F", "4e", 0.3035, 0.6116, 0.0628]], "relaxed_in": "r²SCAN", "starting_structure": "a guess, made by putting other elements into another crystal's structure, and relaxing or resizing it with learned potentials"}, "ground_state": {"method": "r²SCAN", "program": "dft", "energy_above_hull_meV_per_atom": 0, "magnetic_order": "ferromagnetic", "kind_of_order_is_decided_in_this_method": false}, "notes_on_the_results": {"notes": ["The parameters are for atoms at rest. Velocities are for the γ ray of 73 keV. The splitting has the sign of eQVzz, for the ground level's tabulated quadrupole moment Q of +751 mb (Stone, IAEA, INDC(NDS)-0833, 2021).", "At Ir the calculation gives a contact hyperfine field of −44.7 T, counted as positive along the crystal's net spin moment.", "By Löwdin's projections in the DFT code, Ir's d orbitals hold 6.73 electrons, and dxy + dx²−y² − (dxz + dyz)/2 − dz² is −0.63, with z along the axis of Vzz. These counts move charge from anions to cations, so they compare only between sites with like neighbours, and to about 0.03 electron. A positive imbalance makes Vzz more positive, but uneven p orbitals, which aren't counted, often outweigh it.", "The isomer shift is against Ir metal, from the density at the nucleus by a straight line that is fitted to the measured shifts of 7 sites. So few sites make the known error itself unsure, and five of them are complex ions, which we calculated in salts of our own choice.", "The remaining notes are on the crystal's structure and ground state.", "The magnetic order is undecided, since the lowest states are too close to rank with confidence.", "Without a U, the gap in r²SCAN of a compound with moments on an open d shell can be several times too narrow.", "We don't give the band gap with spin–orbit coupling, which is in doubt."]}, "run_times": {"this_property": ["r²SCAN single point with electric field gradients (26 atoms, 128 k-points, spin-polarised): 47 s on 16 vCPUs (Intel Xeon).", "r²SCAN single point (26 atoms, 128 k-points, spin-polarised): 88 s on 16 vCPUs (Intel Xeon).", "Together these used 36 vCPU-minutes."]}}